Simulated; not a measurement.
{"formula": "Y2ScZnC", "space_group": "P4/mmm", "property": "Bader charges", "method": {"name": "r²SCAN, with Bader's analysis of the density", "program": "our DFT code", "known_error": "In our tests on over 100 crystals, our DFT code's and VASP's mean charges of an element differed by 0.01 e in the median, and by about 0.3 e at most, in perchlorates, where our DFT code's match a calculation with all the electrons."}, "notes": ["A Bader charge is not an oxidation state: in a salt it's usually smaller, and in an alloy it also counts how the atoms share the space.", "Our own script averages the atoms' charges, and gives any maximum of the density on a bond between two like atoms of a non-metal or metalloid to those atoms.", "Electrons between the atoms, as in an electride, count as an atom's unless the density has a maximum there."], "values": {"mean_charges_e": {"Y": 1.58, "Sc": 1.45, "Zn": -2.18, "C": -2.42}, "mean_basin_volumes_Å3": {"Y": 17.6, "Sc": 13.5, "Zn": 39.5, "C": 19.4}}, "structure": {"cell": {"a": 4.936, "c": 4.415}, "sites": [["Y", "2e", 0, 0.5, 0.5], ["Sc", "1a", 0, 0, 0], ["Zn", "1c", 0.5, 0.5, 0], ["C", "1b", 0, 0, 0.5]], "relaxed_in": "r²SCAN", "starting_structure": "a calculated one from the Alexandria database"}, "ground_state": {"method": "r²SCAN", "program": "our DFT code", "energy_above_hull_meV_per_atom": 39, "magnetic_order": "none"}, "run_times": {"this_property": ["Our DFT code, r²SCAN single point with Bader charges (5 atoms, 784 k-points): 11 s on 4 vCPUs (AMD EPYC)."]}}